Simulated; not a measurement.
{"material": "ZrO2 with Al on 3.12% of the cation sites and Ta on 3.12% of the cation sites, stress-free", "series": ["Fluorite oxides with 1 Al on cation sites and 1 Ta on cation sites, in a cell of 32 formula units, stress-free: the host changes", "ZrO2 with 1 X on cation sites and 1 Ta on cation sites, in a cell of 32 formula units, stress-free: the element X changes", "ZrO2 with 1 Al on cation sites and 1 X on cation sites, in a cell of 32 formula units, stress-free: the element X changes", "ZrO2 with n Al on cation sites and n Ta on cation sites, in a cell of 32 formula units, stress-free: the number n changes"], "method": "Plane-wave PAW DFT in our DFT code, with static nuclei, in a neutral periodic cell of 32 formula units, Zr30AlTaO64. Structures were searched with the learned potential PET-MAD, which also proposed the steps, and relaxed on r²SCAN+rVV10's forces at the k-point (¼, ¼, ¼). Values in r²SCAN, PBEsol and LDA are each relaxed again in that functional, on its own lattice, and HSE06's are single points on the r²SCAN+rVV10 structures. Energies, gaps and charges are taken on four k-points that include Γ, after a search for lower electronic states, which also tries spin in the main method, and in the others if the gap is narrow. A gap is between the last filled and the first empty level there, a defect's included. The smooth cutoff is centred at 570 eV, or 510 eV in HSE06. The cell's edges are free and its angles held, but for the monoclinic phase's own. The polar phase's long axis is a, its polar and spacer layers alternate along b, and its polar axis is c. Space groups are those of the pure oxides. Each phase was tested for a plateau by relaxing its atoms further, towards 0.001 eV/Å, and then its cell if they moved, and any fall of over 0.5 meV per formula unit was kept. The cations are in one fixed quasi-random arrangement. Coordinations are Hoppe's effective ones, with their weighted bond lengths. The search for the tetragonal phase leans against forms in which Hf and Zr lose their eighth bond, and of two searches for a sevenfold phase, one that keeps it whole is preferred to one that half collapses. Two cells' levels are lined up by the mean electrostatic potential at their O atoms. There is no vibrational, surface or interface energy.", "known_errors": ["The checks against measurements give mean differences, for r²SCAN+rVV10 unless another method is named. Our marks were set beforehand. A value's is in brackets, and changes between compositions or stresses have to be within 50% of their size, with 80% going the right way.", "The polar phase's lattice constants, against measured ones of HfO2 with Ce, Y or Zr and of ZrO2: 0.6% off on 16 values (mark 1%). This met our marks.", "The HSE06 gap, against a film of Hf0.5Zr0.5O2: 6% too high on 1 value (mark 10%). This met our marks.", "The tetragonal phase's energy over the monoclinic's at 0 K, against the heats of that change in hot HfO2 and ZrO2: 28% too high on 2 values (mark 30%); the change is 98% off. This missed our marks.", "Whether the dopants with which one lab found a high remanent polarisation (Y, La, Sr, Ba, Nd, Sm and Er) favour polar over monoclinic HfO2, at 6.25%, more than those with a low one (Al, Ga, In, Mg, Co and Ni): 42 of 42 pairs go the right way. This met our marks. The order within either group wasn't tested.", "Which way HfO2's phases move with more Y, Sr, Ba, Mg or Ce, against experiment: 5 of 6 go the right way. This met our marks. The wrong one is Mg's.", "Other dopants weren't checked, nor the effects of vacancies or strain.", "VASP's r²SCAN+rVV10 differs by 6% on 23 energies (of 36 meV per formula unit on average).", "In undoped crystals, on 33 energies (of 47 meV per formula unit on average), the differences from the RPA are 6% for r²SCAN+rVV10, 33% for r²SCAN, 13% for PBEsol, 35% for LDA and 50% for HSE06.", "A doped cell's stress-free phases are searched twice, the second time harder. So a lower form may remain.", "Another quasi-random arrangement of the dopants changed 84 energies between phases by 24% on average, and 28 meV per formula unit at most."], "energy_over_the_polar_phase_meV_per_formula_unit": {"monoclinic (P2₁/c)": {"r²SCAN+rVV10": -36.6, "r²SCAN": -52.1, "PBEsol": -54.4, "LDA": -42.1, "HSE06": -64.0, "methods_agree_on_the_sign": "yes"}, "antipolar orthorhombic (Pbca)": {"r²SCAN+rVV10": -7.8, "r²SCAN": -2.4, "PBEsol": -6.0, "LDA": -9.4, "HSE06": 0.8, "methods_agree_on_the_sign": "too close to tell"}, "tetragonal (P4₂/nmc)": {"r²SCAN+rVV10": 11.9, "r²SCAN": 14.0, "PBEsol": 14.3, "LDA": 0.1, "HSE06": 16.6, "methods_agree_on_the_sign": "too close to tell"}}, "lowest_of_these": {"r²SCAN+rVV10": "monoclinic", "r²SCAN": "monoclinic", "PBEsol": "monoclinic", "LDA": "monoclinic", "HSE06": "monoclinic"}, "r²SCAN+rVV10_over_the_polar_phase_in_two_other_quasi_random_arrangements_searched_once_meV_per_formula_unit": [{"monoclinic": -37.8, "antipolar": -9.4, "tetragonal": 15.8}, {"monoclinic": -35.2, "antipolar": -5.0, "tetragonal": 12.4}], "changes": {"from": "ZrO2, stress-free", "the monoclinic (P2₁/c) phase's energy over the polar phase's, in meV per formula unit": {"r²SCAN+rVV10": -2.4, "r²SCAN": -1.7, "PBEsol": -1.7, "LDA": -2.6, "HSE06": -1.3, "methods_agree_on_the_sign": "too close to tell"}, "the antipolar orthorhombic (Pbca) phase's energy over the polar phase's, in meV per formula unit": {"r²SCAN+rVV10": 6.0, "r²SCAN": 7.6, "PBEsol": 5.2, "LDA": 3.8, "HSE06": 8.2, "methods_agree_on_the_sign": "yes"}, "the tetragonal (P4₂/nmc) phase's energy over the polar phase's, in meV per formula unit": {"r²SCAN+rVV10": -14.9, "r²SCAN": -16.4, "PBEsol": -11.7, "LDA": -10.0, "HSE06": -15.1, "methods_agree_on_the_sign": "yes"}, "the polar phase's gap, in eV": {"r²SCAN+rVV10": -0.34, "r²SCAN": -0.31, "PBEsol": -0.29, "LDA": -0.34, "HSE06": -0.33, "methods_agree_on_the_sign": "yes"}, "the polar phase's last filled and first empty levels, in eV": {"HSE06": [0.09, -0.24]}}, "phases": {"polar orthorhombic (Pca2₁)": {"search": "PET-MAD relaxed 51 starts, of which 51 kept this phase, and r²SCAN+rVV10 refined 2.", "r²SCAN+rVV10": {"a_b_c_A": [5.269, 5.042, 5.069], "volume_per_cation_site_A3": 33.67, "by_element": {"Al": {"coordination": 5.6, "bond_A": 1.968, "bader_charge_e": 2.6}, "Zr": {"coordination": 6.7, "bond_A": 2.142, "bader_charge_e": 2.69}, "Ta": {"coordination": 6.5, "bond_A": 2.041, "bader_charge_e": 3.04}, "O": {"coordination": 3.3, "bond_A": 2.131, "bader_charge_e": -1.35}}, "mean_anion_shifts_from_fluorite_A": {"tetragonal_along_a": 0.368, "polar_along_c": 0.27, "antipolar_along_c": 0.276}, "rms_shift_from_the_pure_phase_A": 0.08}, "r²SCAN": {"a_b_c_A": [5.287, 5.054, 5.083]}, "PBEsol": {"a_b_c_A": [5.255, 5.033, 5.058]}, "LDA": {"a_b_c_A": [5.209, 4.998, 5.018]}, "gap_eV": {"r²SCAN+rVV10": 4.06, "r²SCAN": 4.09, "PBEsol": 3.58, "LDA": 3.56, "HSE06": 5.19}}, "monoclinic (P2₁/c)": {"search": "PET-MAD relaxed 51 starts, of which 51 kept this phase, and r²SCAN+rVV10 refined 2.", "r²SCAN+rVV10": {"a_b_c_A": [5.296, 5.115, 5.199], "angles_deg": [90.0, 90.0, 99.0], "volume_per_cation_site_A3": 34.77, "by_element": {"Al": {"coordination": 5.6, "bond_A": 1.967, "bader_charge_e": 2.6}, "Zr": {"coordination": 6.7, "bond_A": 2.138, "bader_charge_e": 2.68}, "Ta": {"coordination": 6.5, "bond_A": 2.04, "bader_charge_e": 3.03}, "O": {"coordination": 3.4, "bond_A": 2.13, "bader_charge_e": -1.34}}}, "r²SCAN": {"a_b_c_A": [5.333, 5.138, 5.192], "angles_deg": [90.0, 90.0, 99.2]}, "PBEsol": {"a_b_c_A": [5.295, 5.112, 5.182], "angles_deg": [90.0, 90.0, 99.4]}, "LDA": {"a_b_c_A": [5.239, 5.07, 5.154], "angles_deg": [90.0, 90.0, 99.3]}, "gap_eV": {"r²SCAN+rVV10": 4.01, "r²SCAN": 4.02, "PBEsol": 3.49, "LDA": 3.48, "HSE06": 5.09}, "last_filled_and_first_empty_levels'_shifts_from_the_polar_phase_eV": {"HSE06": [-0.02, -0.12]}}, "antipolar orthorhombic (Pbca)": {"search": "PET-MAD relaxed 51 starts, of which 51 kept this phase, and r²SCAN+rVV10 refined 2.", "r²SCAN+rVV10": {"a_b_c_A": [5.239, 5.018, 5.069], "volume_per_cation_site_A3": 33.32, "by_element": {"Al": {"coordination": 5.4, "bond_A": 1.976, "bader_charge_e": 2.6}, "Zr": {"coordination": 6.8, "bond_A": 2.147, "bader_charge_e": 2.69}, "Ta": {"coordination": 6.7, "bond_A": 2.048, "bader_charge_e": 3.04}, "O": {"coordination": 3.4, "bond_A": 2.135, "bader_charge_e": -1.35}}}, "r²SCAN": {"a_b_c_A": [5.249, 5.031, 5.084]}, "PBEsol": {"a_b_c_A": [5.228, 5.009, 5.058]}, "LDA": {"a_b_c_A": [5.191, 4.973, 5.017]}, "gap_eV": {"r²SCAN+rVV10": 4.03, "r²SCAN": 4.02, "PBEsol": 3.53, "LDA": 3.53, "HSE06": 5.14}, "last_filled_and_first_empty_levels'_shifts_from_the_polar_phase_eV": {"HSE06": [-0.09, -0.13]}}, "tetragonal (P4₂/nmc)": {"search": "PET-MAD relaxed 51 starts, of which 51 kept this phase, and r²SCAN+rVV10 refined 7.", "r²SCAN+rVV10": {"a_b_c_A": [5.206, 5.07, 5.071], "volume_per_cation_site_A3": 33.46, "by_element": {"Al": {"coordination": 4.0, "bond_A": 1.832, "bader_charge_e": 2.58}, "Zr": {"coordination": 6.5, "bond_A": 2.147, "bader_charge_e": 2.7}, "Ta": {"coordination": 5.2, "bond_A": 1.981, "bader_charge_e": 3.02}, "O": {"coordination": 3.1, "bond_A": 2.126, "bader_charge_e": -1.35}}, "rms_shift_from_the_pure_phase_A": 0.12, "share_of_Hf_and_Zr_with_eight_bonds_of_those_that_vacancies_allow": 1}, "r²SCAN": {"a_b_c_A": [5.244, 5.083, 5.083]}, "PBEsol": {"a_b_c_A": [5.183, 5.058, 5.06]}, "LDA": {"a_b_c_A": [5.107, 5.019, 5.025]}, "gap_eV": {"r²SCAN+rVV10": 4.34, "r²SCAN": 4.46, "PBEsol": 3.84, "LDA": 3.76, "HSE06": 5.49}, "last_filled_and_first_empty_levels'_shifts_from_the_polar_phase_eV": {"HSE06": [-0.18, 0.12]}}, "non-polar orthorhombic (Pbcn)": {"search": "PET-MAD relaxed 51 starts, of which 50 kept this phase, and r²SCAN+rVV10 refined 2.", "not_found": "In r²SCAN+rVV10 it relaxed to a structure nearer to the tetragonal phase. It ended 0.12 Å rms from the pure tetragonal phase, with 0 atoms over 0.7 Å from its sites, and 5% of the way to the antipolar phase. That end lies at +11.9 meV per formula unit from the polar phase."}}, "r²SCAN+rVV10_structure_of_the_polar_phase": {"cell_A": [[10.538, 0.0, 0.0], [0.0, 10.085, 0.0], [0.0, 0.0, 10.138]], "fractional_positions": {"Al": "0.0293 0.9963 0.0141", "Zr": "0.0161 0.0100 0.4976; 0.9855 0.2351 0.2415; 0.9832 0.2375 0.7526; 0.0145 0.5090 0.0001; 0.0119 0.5065 0.5023; 0.9856 0.7439 0.2518; 0.9836 0.7496 0.7560; 0.2357 0.0078 0.2488; 0.2283 0.0071 0.7547; 0.2593 0.2398 0.9985; 0.2655 0.2404 0.4999; 0.2328 0.5090 0.7490; 0.2650 0.7433 0.9992; 0.2634 0.7413 0.5011; 0.5119 0.0096 0.0004; 0.5151 0.0084 0.4988; 0.4881 0.2426 0.2513; 0.4823 0.2428 0.7491; 0.5157 0.5092 0.9974; 0.5163 0.5068 0.5007; 0.4854 0.7407 0.2488; 0.4841 0.7416 0.7486; 0.7370 0.0084 0.2452; 0.7319 0.0110 0.7486; 0.7646 0.2406 0.9972; 0.7682 0.2421 0.4968; 0.7360 0.5088 0.2483; 0.7367 0.5102 0.7502; 0.7685 0.7501 0.0003; 0.7652 0.7428 0.5006", "Ta": "0.2332 0.5078 0.2506", "O": "0.1365 0.1407 0.1262; 0.1175 0.1449 0.3751; 0.1344 0.1448 0.6279; 0.1004 0.1319 0.8835; 0.0733 0.4108 0.1824; 0.1878 0.4121 0.4210; 0.0678 0.4077 0.6765; 0.1800 0.4066 0.9262; 0.1421 0.6374 0.1311; 0.1157 0.6391 0.3740; 0.1338 0.6443 0.6264; 0.1145 0.6449 0.8790; 0.0677 0.9073 0.1745; 0.1829 0.9075 0.4259; 0.0660 0.9096 0.6745; 0.1785 0.9095 0.9356; 0.3846 0.1132 0.1263; 0.3665 0.1050 0.3753; 0.3829 0.1060 0.6254; 0.3580 0.1086 0.8759; 0.3134 0.3505 0.1858; 0.4353 0.3377 0.4319; 0.3161 0.3427 0.6773; 0.4294 0.3417 0.9314; 0.3813 0.6008 0.1284; 0.3592 0.6012 0.3709; 0.3843 0.6067 0.6230; 0.3648 0.6067 0.8751; 0.3193 0.8409 0.1781; 0.4335 0.8365 0.4308; 0.3129 0.8396 0.6821; 0.4310 0.8415 0.9289; 0.6363 0.1436 0.1245; 0.6174 0.1437 0.3731; 0.6334 0.1464 0.6235; 0.6054 0.1433 0.8756; 0.5681 0.4089 0.1780; 0.6832 0.4088 0.4267; 0.5667 0.4112 0.6805; 0.6821 0.4103 0.9273; 0.6349 0.6447 0.1241; 0.6139 0.6424 0.3747; 0.6350 0.6435 0.6245; 0.6152 0.6466 0.8745; 0.5658 0.9101 0.1800; 0.6844 0.9110 0.4291; 0.5634 0.9098 0.6778; 0.6801 0.9129 0.9304; 0.8946 0.0979 0.1082; 0.8684 0.1060 0.3670; 0.8844 0.1062 0.6187; 0.8475 0.1251 0.8598; 0.8208 0.3385 0.1782; 0.9361 0.3394 0.4250; 0.8187 0.3460 0.6718; 0.9314 0.3473 0.9273; 0.8881 0.6071 0.1274; 0.8639 0.6059 0.3774; 0.8862 0.6103 0.6281; 0.8654 0.6137 0.8782; 0.8150 0.8367 0.1848; 0.9344 0.8404 0.4297; 0.8149 0.8418 0.6812; 0.9345 0.8588 0.9339"}}, "run_times": ["one phase's search with PET-MAD, and its r²SCAN+rVV10 relaxations in our DFT code, 20 runs (96 atoms): 133 to 798 s each on 8 vCPUs (AMD EPYC, Intel Xeon).", "tighter r²SCAN+rVV10 relaxations of the phases in our DFT code, 12 runs (96 atoms): 42 to 172 s each on 8 vCPUs (AMD EPYC, Intel Xeon).", "r²SCAN+rVV10 single points in our DFT code, with a search for lower electronic states and Bader charges (96 atoms): 563 s on 16 vCPUs (AMD EPYC).", "the phases, bands and saddle relaxed again in r²SCAN, in our DFT code, with steps from PET-MAD (96 atoms): 3,726 s on 8 vCPUs (Intel Xeon).", "tighter r²SCAN relaxations of the phases in our DFT code (96 atoms): 226 s on 8 vCPUs (AMD EPYC).", "r²SCAN single points in our DFT code, with a search for lower electronic states (96 atoms): 582 s on 16 vCPUs (AMD EPYC).", "the phases, bands and saddle relaxed again in PBEsol, in our DFT code, with steps from PET-MAD (96 atoms): 924 s on 8 vCPUs (AMD EPYC).", "tighter PBEsol relaxations of the phases in our DFT code (96 atoms): 233 s on 8 vCPUs (Intel Xeon).", "PBEsol single points in our DFT code, with a search for lower electronic states (96 atoms): 89 s on 16 vCPUs (Intel Xeon).", "the phases, bands and saddle relaxed again in LDA, in our DFT code, with steps from PET-MAD (96 atoms): 1,914 s on 8 vCPUs (AMD EPYC).", "tighter LDA relaxations of the phases in our DFT code (96 atoms): 289 s on 8 vCPUs (Intel Xeon).", "LDA single points in our DFT code, with a search for lower electronic states (96 atoms): 126 s on 16 vCPUs (AMD EPYC 9755).", "HSE06 single points in our DFT code, with a search for lower electronic states (96 atoms): 2,356 s on 16 vCPUs (Intel Xeon).", "r²SCAN+rVV10 single points in our DFT code, with a search for lower electronic states, 3 runs (96 atoms): 162 to 177 s each on 16 vCPUs (AMD EPYC 9755, Intel Xeon).", "HSE06 single points in our DFT code, with a search for lower electronic states (96 atoms): 67 s on one H100."]}